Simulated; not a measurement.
{"formula": "Y3Fe5O12", "space_group": "Ia-3d", "property": "sound speeds, the Debye temperature, and rough estimates of the thermal conductivity", "method": {"name": "Christoffel's equation for sound, starting from the crystal as relaxed in PBE", "program": "dft", "run_in": "PBE", "by_quantity": ["Debye temperature, longitudinal speed of sound, transverse speed of sound: PBE, from the elastic constants"], "in_general": "The elastic constants, from strained cells in the ground state's own method, give the speeds and the Debye temperature. Cahill's model gives the conductivity of a glass, and Slack's formula a rough one for the crystal, with no scattering calculated and the anharmonicity guessed from Poisson's ratio. In our test on 51 measured crystals, with r²SCAN's elastic constants, Slack's was typically off by a factor of 2.6, either way. The ground state's own program gives the stresses. Our own scripts fit the elastic constants to them, and apply the published formulas."}, "values": {"longitudinal_sound_speed_of_a_polycrystal_in_km/s": 6.75, "shear_sound_speed_of_a_polycrystal_in_km/s": 3.58, "Debye_mean_of_the_sound_speeds_in_km/s": 4.0, "highest_sound_speed_in_any_direction_in_km/s": 6.76, "lowest_sound_speed_in_any_direction_in_km/s": 3.55, "acoustic_impedance_of_a_polycrystal_in_MRayl": 34.6, "Debye_temperature_from_the_elastic_constants_in_K": 520, "least_lattice_thermal_conductivity_at_300_K_by_Cahill's_model_in_W/(m_K)": 1.21, "lattice_thermal_conductivity_at_300_K_by_Slack's_formula_in_W/(m_K)": 2.0}, "structure": {"cell": {"a": 12.414}, "sites": [["Y", "24c", 0.125, 0, 0.25], ["Fe", "16a", 0, 0, 0], ["Fe", "24d", 0.375, 0, 0.25], ["O", "96h", 0.0272, 0.0564, 0.6505]], "relaxed_in": "PBE", "starting_structure": "a measured one from the Crystallography Open Database"}, "notes_on_the_results": {"notes": ["Sound, from the elastic constants by the DFT code's PBE: in a polycrystal 6.75 km/s lengthwise and 3.58 in shear, from a bulk modulus of 146 GPa, a shear modulus of 65.5 GPa and a density of 5.12 g/cm³. Its acoustic impedance is 34.6 MRayl.", "The three waves' speeds in km/s are 6.73, 3.59 and 3.59 along a. Over all directions they range from 3.55 to 6.76.", "Debye temperature: 520 K, from a mean speed of 4.00 km/s, which is over the single crystal's directions and weights the slowest waves most.", "Cahill's model gives 1.21 W/(m K) at 300 K for the conductivity that its lattice would have as a glass, which is roughly the least that it could have.", "Slack's formula gives 2 W/(m K) at 300 K, for 80 atoms in the primitive cell and a Grüneisen parameter of 1.80, which is only guessed from Poisson's ratio, 0.30. No scattering of phonons was calculated."]}, "run_times": {"this_calculation": ["PBE relaxation in a fixed cell for the elastic constants, 3 runs (80 atoms, 4×4×4 k-mesh, spin-polarised): from 2.6 min (2 steps) to 17 min (6 steps) on 16 vCPUs, summing to 29 min."]}}